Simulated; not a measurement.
{"property": "migration barrier of a dopant or an impurity", "host": "SnO", "host_structure": "tetragonal", "guest": "Ar", "defect": "interstitial Ar", "charge": 0, "unpaired_electrons": 0, "choice_of_charge": "Only this charge was tried. It needn't be the stable one at a given Fermi level.", "definition": "The highest point of the lowest path that was found on which the guest can travel without end in at least one direction, counted from the defect's lowest form (a form is a relaxed local minimum), at a fixed charge and spin. As for diffusion in equilibrium, the path needn't pass through that form, though a guest that starts there has to get out of it first. The guest may take a host atom's site while that atom stays beside it (within 3.3 Å for the lowest form, unless the path has a lower one, and about 4.7 Å on the way, or 0.3 Å more in the larger cell). It leaves out the energy to form the defect, and any trapping at others.", "method": "Plane-wave PAW DFT in our DFT code, on the host's r²SCAN lattice, with the supercell fixed and all atoms free. Forms were relaxed from many starts and joined by climbing-image elastic bands, in r²SCAN at 420 eV, in 64 sites with one mean-value k-point. The search then went on from its low forms and hops in 216 sites with one mean-value k-point. In all it took 46 relaxations and 30 bands in r²SCAN. r²SCAN's barrier is from single points on the deciding structures, at 520 eV with 2×2×2 k-points. HSE06's adds to each of those the change from r²SCAN to HSE06 in the 64-site cell, where both relaxed the forms and the bands. HSE06 had no search of its own. The barrier has no spin polarisation. Single points at 420 eV, with the searches' k-points, then tested the lowest form and the highest saddle against r²SCAN's triplet and, if that lay under 2.5 eV above, against a start with opposite spins. Warnings about magnetism can come from those. There is no zero-point, thermal, spin–orbit or added dispersion term.", "known_errors": "Against measured barriers of interstitials, r²SCAN missed 13 in covalent semiconductors, mostly silicon, by 0.11 eV on average (at worst 0.75 too low); 5 of H, Li and He in TiO₂, SnO₂ and In₂O₃ by 0.42 eV on average (at worst 1.15 too low); and 10 loosely measured ones, most in nitrides, by 0.43 eV on average (at worst 1.15 too low). HSE06 did about as well. None was of a halogen or in HfO₂, ZrO₂ or Al₂O₃, and a measured barrier can include trapping or be along a harder direction. The search can miss a lower form or path. A second one, with other random starts and twice the effort, moved 3 of 97 barriers by over 0.1 eV. VASP, on the same structures, came within 0.02 eV of 18 r²SCAN barriers of closed-shell defects in hosts with a gap, on average, and 0.11 at worst.", "doubts": ["Some of these results are doubtful; see the notes after them."], "migration_barrier_eV": {"r2SCAN": 0.13, "HSE06": 0.13}, "r2SCAN_barrier_is_for_travel": "within the (0 0 1) plane", "directions": {"about": "These are r²SCAN's as relaxed, and those by extent count from form A. Directions and planes are in the conventional cell, and stand for their equivalents, which together may span more dimensions than one path does. All but the lowest had a lighter search, and so are upper bounds.", "r2SCAN_barriers_by_extent_of_travel_eV": {"within the (0 0 1) plane": 0.13, "in all three dimensions": 1.53}}, "path": {"about": "Structures and energies here are r²SCAN's as relaxed, before the final single points, and energies count from form A. A letter stands for all of a form's copies by symmetry, and a hop may be taken either way. Up to five of the lowest forms are listed, with those on the path. Other atoms than those named may lie well off their sites.", "forms": {"A": {"r2SCAN_energy_eV": 0.0, "is": "Ar between the sites. Nearest to the guest are 4 O at 2.76 Å and 6 Sn at 2.86 to 3.05 Å."}}, "hops": [{"hop": 1, "between": ["A", "A"], "largest_moves": "Ar by 3.1 Å", "r2SCAN_energies_along_it_eV": [0.0, 0.02, 0.06, 0.13, 0.11, 0.03, 0.01, 0.0], "is_the_highest": true}], "a_sequence_of_hops_that_repeats": [1], "at_the_highest_saddle": "Nearest to the guest are 2 Sn at 2.70 Å, 4 O at 2.99 Å and 4 Sn at 3.31 to 3.32 Å."}, "r2SCAN_as_relaxed_by_sites_in_the_supercell_eV": {"64": 0.02, "216": 0.13}, "structures": {"about": "The cells are the host's r²SCAN ones. The atoms are those within 4.5 Å of the guest, in Å from it, as r²SCAN relaxed them. The saddle needn't lie beside the lowest form.", "space_group": "P4/nmm (129)", "conventional_cell_ang": [[3.808, 0.0, 0.0], [0.0, 3.808, 0.0], [0.0, 0.0, 4.94]], "supercell_ang": [[-11.423, 11.423, 0.0], [-11.423, -11.423, 0.0], [11.423, 0.0, 14.819]], "lowest_form": ["Ar 0.00 0.00 0.00", "O 1.97 0.00 -1.94", "O 0.00 -1.97 -1.94", "O -1.97 0.00 -1.94", "O 0.00 1.97 -1.94", "Sn -0.01 0.01 2.86", "Sn 1.99 -1.99 -0.80", "Sn -2.00 -1.99 -0.80", "Sn 1.99 2.00 -0.80", "Sn -2.00 2.00 -0.80", "Sn 0.00 0.00 -3.05", "O 0.00 -1.97 3.81", "O 1.97 0.00 3.81", "O -1.98 0.00 3.81", "O -0.01 1.98 3.81", "Sn 3.69 0.00 2.34", "Sn 0.00 -3.69 2.34", "Sn 0.00 3.69 2.34", "Sn -3.69 0.00 2.34"], "highest_saddle": ["Ar 0.00 0.00 0.00", "Sn 1.37 1.37 1.88", "Sn -1.37 -1.37 -1.87", "O 0.76 -1.17 -2.65", "O -1.17 0.76 -2.65", "O -0.76 1.17 2.65", "O 1.17 -0.76 2.65", "Sn 2.78 -1.05 -1.46", "Sn -1.05 2.78 -1.46", "Sn 1.05 -2.79 1.46", "Sn -2.79 1.05 1.46", "O 0.80 2.70 -2.62", "O 2.70 0.80 -2.62", "O -0.80 -2.71 2.62", "O -2.71 -0.80 2.62", "Sn 0.79 0.79 -3.74", "Sn -0.79 -0.79 3.74", "Sn 2.72 2.72 -1.41", "Sn -2.72 -2.72 1.41"]}, "notes_on_the_results": {"doubts": ["The lowest form's or the saddle's largest moves, in the smaller cell and then in HSE06, add up to over 0.8 Å, so HSE06's value is less sure."]}, "warnings_in_any_run_including_those_set_aside": {"cutoff_below_recommended": "The cutoff of 420 eV is below the recommended 510 eV.", "barrier_in_doubt": "The path is highest at an end point, so it has no barrier, to the accuracy of force_tolerance.", "neb_end_point": "The last end point is at least 0.058 eV higher than another geometry on the same side of the energy maximum, so the barrier from this end point is underestimated.", "lost_moment": "An atom or the cell lost its initial magnetic moment."}, "run_times": ["a first look at one charge, with several r²SCAN relaxations side by side, in our DFT code (65 atoms): 234 s on 16 vCPUs (AMD EPYC).", "a stretch of the search, which is many r²SCAN relaxations and elastic bands, in our DFT code, 3 runs (65 to 217 atoms): 2,407 to 7,637 s each on 16 vCPUs (AMD EPYC).", "r²SCAN single point, in our DFT code, 2 runs (65 atoms): 16 to 17 s each on 16 vCPUs (AMD EPYC).", "r²SCAN single point, at the higher cutoff and on the finer mesh, in our DFT code, 2 runs (217 atoms): 328 to 423 s each on 16 vCPUs (AMD EPYC).", "relaxations in r²SCAN and then in HSE06, in our DFT code (65 atoms): 110 s on 16 vCPUs (AMD EPYC).", "elastic bands in r²SCAN and then in HSE06, with their ends' relaxations, in our DFT code (65 atoms): 516 s on 16 vCPUs (AMD EPYC).", "HSE06 single point, in our DFT code (65 atoms): 85 s on 16 vCPUs (AMD EPYC).", "r²SCAN single points that test a closed shell against spin-polarised states, in our DFT code (217 atoms): 682 s on 16 vCPUs (AMD EPYC).", "r²SCAN and HSE06 single points that test a closed shell against spin-polarised states, in our DFT code, 2 runs (65 atoms): 432 to 606 s each on 16 vCPUs (AMD EPYC)."]}